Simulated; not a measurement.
{"material": "HfRh₃ on InAlAs₂(110)", "family": "metallic compounds on III–V and II–VI semiconductors", "design": {"semiconductor": "InAlAs2", "face": "(110)", "contact": "HfRh3"}, "name": "HfRh₃ on InAlAs₂(110)", "semiconductor": "InAlAs2", "semiconductor_face": "(110)", "contact": "HfRh3", "contact_structure": "relaxed from COD 1537856", "contact_space_group": "Pm-3m", "spin": "none, so any magnetic order is left out", "terminating_element": null, "segregated_element": null, "method": "Periodic cells of alternating semiconductor and contact, each with two interfaces and its own orientation of the contact, which takes the strain. The learned potential PET-MAD chose each cell's endings and arrangement. Our DFT code then relaxed all but the semiconductor's middle in r²SCAN (PAW, 480 eV). A barrier joins r²SCAN's Fermi level to the bulk's HSE06 band edges through the electrostatic potential in that middle, with spin–orbit coupling in the valence edge. It and the interface energy are means of the cell's two interfaces. The interface energy is against the bulk semiconductor and the strained contact, whose strain energy is the learned potential's, at the chemical potentials given, which are in the middle of any range that is left free, and against the pure element for any added atoms. That with no reservoir has each cell at the potentials that favour it least, of those that the two crystals allow with the difference between the two mixed elements held as given. A relaxation has settled once its forces are under 0.12 eV/Å and the next step promises under 0.03 eV, or once they are under 0.35 eV/Å and two steps have gained under 0.03 eV.", "check_against_measurements": {"summary": "This method failed its comparison with measurements on such contacts. Against 47 published barriers of cleanly laid contacts on III–V crystals, nearly all pure metals and two on an antimony-covered face, it was 0.30 eV off (root mean square), and 0.19 eV too low on average. The difference between two contacts on one crystal was 0.22 eV off, which is worse than the 0.17 eV of predicting none, though the difference between two semiconductors under one metal did beat that. These compounds, the ordered alloys and interface energies are unchecked. So these values are this method's, and aren't known to be a real contact's.", "properties": {}}, "notes": ["arsenic's chemical potential is against its layers as r²SCAN relaxed them, which lie much further apart than in grey arsenic", "every interface is clean and at 0 K; the search lets the outer 3 to 4 Å of each crystal mix, which for a reactive metal can take up most or all of the contact, as that may be only 11 Å thick", "the search is short and can miss the lowest arrangement, and the barriers have no image lowering or band bending", "the k-mesh is shifted to leave out the zone's centre, so states at a band's very edge aren't sampled; a negative barrier means that the Fermi level lies in the band, and its size is rough", "VASP supplied the band edges' small steps from the k-mesh to the true extrema, and the spin–orbit shift", "the two mixed elements' chemical potentials differ as the energies of formation of InAs and AlAs do, or as nearly as the contact allows", "InAlAs₂ is an ordered crystal, which stands for the alloy with equal parts"], "caution": "Some of these results are doubtful; see the notes after them.", "electron_barrier_eV": 0.51, "hole_barrier_eV": 0.85, "hse06_band_gap_eV": 1.36, "interface_energy_J_per_m2": 0.46, "interface_energy_with_no_reservoir_J_per_m2": 0.77, "values_are": "means over the cells", "cells_without_a_result": 0, "barrier_standard_error_eV": 0.11, "barrier_standard_error_is": "from these cells' scatter", "chemical_potentials_against_the_elements_eV": {"In": -0.37, "Al": -0.85, "As": -0.37, "Hf": -1.56, "Rh": -0.52}, "cells": [{"contact_face": "(100)", "contact_strains_percent": [6.1, 0.5], "area_angstrom2": 98.1, "formula": "Al28As55Hf18In24Rh66", "electron_barrier_eV": 0.68, "hole_barrier_eV": 0.68, "interface_energy_J_per_m2": 0.38, "rough_electron_barriers_at_the_semiconductors_upper_and_lower_faces_from_the_field_in_its_middle_eV": [0.5, 0.87], "depth_of_the_deepest_atom_whose_bonding_differs_from_the_bulks_angstrom": 3.9, "k_mesh": [4, 2, 1], "largest_force_eV_per_angstrom": 0.096, "relaxation_settled": true, "thickest_mixed_layer_angstrom": 0.0, "contact_atoms": 84, "contact_atoms_over_3.6_angstrom_from_the_semiconductors": 41, "structure_from_the_learned_potential": {"lattice_angstrom": [[8.311, 0.0, 0.0], [0.0, 11.803, 0.0], [0.03, -1.981, 39.866]], "species": ["Hf", "Rh", "Hf", "Rh", "Rh", "Rh", "Hf", "Hf", "Hf", "Hf", "Rh", "Rh", "Rh", "Rh", "Rh", "Rh", "Rh", "Rh", "Rh", "Rh", "Rh", "Rh", "Rh", "Rh", "As", "As", "As", "Al", "As", "Al", "Al", "As", "As", "In", "As", "As", "As", "As", "In", "In", "In", "As", "Al", "Al", "Al", "Al", "As", "As", "As", "As", "As", "As", "As", "In", "In", "In", "In", "Al", "As", "Al", "As", "Al", "As", "Al", "As", "As", "As", "As", "As", "In", "In", "In", "In", "Al", "As", "Al", "As", "Al", "As", "Al", "As", "As", "As", "As", "As", "In", "In", "In", "In", "Al", "As", "Al", "As", "Al", "As", "Al", "As", "As", "As", "As", "As", "In", "In", "In", "In", "Al", "As", "As", "Al", "Al", "Al", "As", "As", "In", "In", "As", "As", "As", "As", "In", "In", "Al", "As", "Al", "As", "Al", "Al", "As", "As", "Al", "As", "Rh", "Rh", "Rh", "Rh", "Rh", "Rh", "Rh", "Rh", "Rh", "Rh", "Rh", "Rh", "Rh", "Rh", "Rh", "Rh", "Hf", "Hf", "Rh", "Rh", "Hf", "Hf", "Hf", "Hf", "Rh", "Rh", "Rh", "Rh", "Rh", "Rh", "Rh", "Rh", "Rh", "Rh", "Rh", "Rh", "Hf", "Hf", "Hf", "Hf", "Hf", "Hf", "Rh", "Rh", "Rh", "Rh", "Rh", "Rh", "Rh", "Rh", "Rh", "Rh", "Rh", "Rh", "Rh", "Rh", "Rh", "Rh", "Rh", "Rh"], "cartesian_positions_angstrom": [[4.063, 8.079, -15.242], [6.199, 6.011, -15.233], [8.333, 8.094, -15.229], [2.057, 10.116, -15.164], [2.044, 6.113, -15.146], [6.187, 10.131, -15.132], [4.112, 12.03, -15.095], [8.28, 4.134, -15.105], [8.266, 12.03, -15.079], [4.108, 4.119, -15.091], [6.188, 2.159, -15.056], [2.042, 2.15, -15.047], [6.19, 7.996, -13.503], [2.058, 8.147, -13.307], [8.312, 10.003, -13.246], [8.271, 6.181, -13.24], [4.128, 6.174, -13.24], [4.113, 10.007, -13.203], [2.036, 4.192, -13.075], [6.199, 4.205, -13.074], [8.261, 2.185, -12.99], [2.052, 11.933, -12.955], [6.151, 11.996, -12.94], [4.121, 2.199, -12.929], [6.264, 9.717, -11.975], [2.044, 6.328, -11.798], [6.196, 6.337, -11.781], [8.275, 4.394, -11.628], [1.984, 2.207, -11.675], [4.118, 4.389, -11.624], [8.235, 11.852, -11.599], [4.082, 11.788, -11.59], [6.238, 2.257, -11.637], [1.922, 9.589, -11.116], [0.087, 10.702, -9.396], [3.893, 10.433, -9.348], [8.293, 4.5, -9.184], [4.139, 4.505, -9.185], [6.22, 9.19, -9.266], [2.062, 2.95, -9.087], [6.21, 2.954, -9.026], [2.097, 7.519, -7.507], [4.089, 11.719, -7.258], [0.131, 6.074, -7.233], [4.044, 6.072, -7.226], [0.034, 11.776, -7.222], [6.248, 7.311, -7.378], [6.204, 1.187, -7.181], [2.079, 1.276, -7.159], [8.311, 10.455, -5.194], [8.311, 4.554, -5.194], [4.156, 10.455, -5.194], [4.156, 4.554, -5.194], [6.233, 8.852, -5.194], [6.233, 2.951, -5.194], [2.078, 8.852, -5.194], [2.078, 2.951, -5.194], [8.311, 0.0, -3.117], [6.233, 7.249, -3.117], [8.311, 5.901, -3.117], [6.233, 1.348, -3.117], [4.156, 0.0, -3.117], [2.078, 7.249, -3.117], [4.156, 5.901, -3.117], [2.078, 1.348, -3.117], [8.311, 10.455, -1.039], [8.311, 4.554, -1.039], [4.156, 10.455, -1.039], [4.156, 4.554, -1.039], [6.233, 8.852, -1.039], [6.233, 2.951, -1.039], [2.078, 8.852, -1.039], [2.078, 2.951, -1.039], [8.311, 0.0, 1.039], [6.233, 7.249, 1.039], [8.311, 5.901, 1.039], [6.233, 1.348, 1.039], [4.156, 0.0, 1.039], [2.078, 7.249, 1.039], [4.156, 5.901, 1.039], [2.078, 1.348, 1.039], [8.311, 10.455, 3.117], [8.311, 4.554, 3.117], [4.156, 10.455, 3.117], [4.156, 4.554, 3.117], [6.233, 8.852, 3.117], [6.233, 2.951, 3.117], [2.078, 8.852, 3.117], [2.078, 2.951, 3.117], [8.311, 0.0, 5.194], [6.233, 7.249, 5.194], [8.311, 5.901, 5.194], [6.233, 1.348, 5.194], [4.156, 0.0, 5.194], [2.078, 7.249, 5.194], [4.156, 5.901, 5.194], [2.078, 1.348, 5.194], [-0.001, 4.438, 7.2], [4.154, 4.438, 7.203], [4.154, 10.553, 7.328], [-0.002, 10.548, 7.333], [2.078, 8.945, 7.204], [6.228, 8.945, 7.205], [6.23, 2.858, 7.34], [2.075, 2.856, 7.344], [-0.003, 5.854, 9.173], [2.083, 7.116, 9.091], [6.221, 7.116, 9.09], [4.152, 5.818, 9.202], [4.148, 11.897, 9.448], [-0.006, 11.9, 9.451], [6.226, 1.45, 9.605], [2.073, 1.452, 9.612], [2.07, 8.643, 11.126], [6.234, 8.642, 11.125], [4.154, 10.194, 11.232], [-0.002, 10.204, 11.246], [0.001, 4.871, 11.41], [4.153, 4.788, 11.43], [6.263, 3.143, 11.733], [2.044, 3.141, 11.75], [4.148, 10.115, 13.657], [6.281, 12.022, 13.677], [8.304, 10.099, 13.676], [2.013, 12.021, 13.68], [4.151, 5.812, 13.713], [8.302, 5.784, 13.735], [6.225, 7.903, 13.724], [2.067, 7.902, 13.724], [8.295, 2.387, 13.79], [4.154, 2.43, 13.834], [4.146, 8.012, 15.028], [8.302, 8.0, 15.032], [4.148, 0.284, 15.069], [2.068, 2.249, 15.115], [6.219, 10.001, 15.086], [2.074, 9.999, 15.086], [6.224, 2.241, 15.139], [2.077, 5.962, 15.172], [6.219, 5.965, 15.175], [8.302, 12.042, 15.163], [4.151, 4.135, 15.435], [8.302, 4.122, 15.457], [2.084, 12.01, 17.086], [6.215, 12.008, 17.092], [2.071, 8.05, 17.1], [6.226, 8.049, 17.098], [4.147, 10.018, 17.115], [8.302, 10.011, 17.118], [2.081, 4.138, 17.197], [6.218, 4.138, 17.197], [-0.004, 6.151, 17.204], [4.143, 6.182, 17.221], [4.147, 2.115, 17.227], [-0.007, 2.118, 17.227], [2.07, 6.107, 19.073], [2.072, 2.141, 19.055], [2.071, 10.034, 18.979], [6.227, 6.104, 19.064], [6.225, 2.145, 19.061], [6.224, 10.028, 18.979], [-0.007, 8.088, 19.038], [-0.007, 4.129, 19.052], [-0.006, 11.968, 19.022], [4.149, 8.097, 19.043], [4.151, 4.133, 19.053], [4.149, 11.967, 19.031], [8.286, 6.112, 20.948], [8.31, 2.132, 20.947], [8.3, 10.05, 20.933], [4.164, 6.109, 20.948], [4.137, 2.135, 20.944], [4.146, 10.05, 20.936], [2.07, 8.105, 20.938], [2.071, 4.107, 20.947], [2.068, 11.981, 20.942], [6.23, 8.097, 20.94], [6.229, 4.113, 20.96], [6.228, 11.974, 20.93], [2.071, 6.11, 22.786], [2.072, 2.135, 22.871], [2.069, 10.062, 22.85], [6.228, 6.112, 22.845], [6.224, 2.1, 22.831], [6.224, 10.06, 22.849], [-0.014, 8.119, 22.839], [0.004, 4.096, 22.822], [-0.006, 11.984, 22.872], [4.162, 8.115, 22.83], [4.142, 4.089, 22.822], [4.147, 11.988, 22.864]]}, "structure_relaxed_in_r2scan": {"lattice_angstrom": [[8.311, 0.0, 0.0], [0.0, 11.803, 0.0], [0.03, -1.974, 39.856]], "species": ["Hf", "Rh", "Hf", "Rh", "Rh", "Rh", "Hf", "Hf", "Hf", "Hf", "Rh", "Rh", "Rh", "Rh", "Rh", "Rh", "Rh", "Rh", "Rh", "Rh", "Rh", "Rh", "Rh", "Rh", "As", "As", "As", "Al", "As", "Al", "Al", "As", "As", "In", "As", "As", "As", "As", "In", "In", "In", "As", "Al", "Al", "Al", "Al", "As", "As", "As", "As", "As", "As", "As", "In", "In", "In", "In", "Al", "As", "Al", "As", "Al", "As", "Al", "As", "As", "As", "As", "As", "In", "In", "In", "In", "Al", "As", "Al", "As", "Al", "As", "Al", "As", "As", "As", "As", "As", "In", "In", "In", "In", "Al", "As", "Al", "As", "Al", "As", "Al", "As", "As", "As", "As", "As", "In", "In", "In", "In", "Al", "As", "As", "Al", "Al", "Al", "As", "As", "In", "In", "As", "As", "As", "As", "In", "In", "Al", "As", "Al", "As", "Al", "Al", "As", "As", "Al", "As", "Rh", "Rh", "Rh", "Rh", "Rh", "Rh", "Rh", "Rh", "Rh", "Rh", "Rh", "Rh", "Rh", "Rh", "Rh", "Rh", "Hf", "Hf", "Rh", "Rh", "Hf", "Hf", "Hf", "Hf", "Rh", "Rh", "Rh", "Rh", "Rh", "Rh", "Rh", "Rh", "Rh", "Rh", "Rh", "Rh", "Hf", "Hf", "Hf", "Hf", "Hf", "Hf", "Rh", "Rh", "Rh", "Rh", "Rh", "Rh", "Rh", "Rh", "Rh", "Rh", "Rh", "Rh", "Rh", "Rh", "Rh", "Rh", "Rh", "Rh"], "cartesian_positions_angstrom": [[4.026, 8.064, -15.246], [6.194, 5.957, -15.186], [8.369, 8.081, -15.234], [2.054, 10.108, -15.14], [2.043, 6.095, -15.13], [6.194, 10.163, -15.132], [4.105, 12.028, -15.117], [8.276, 4.118, -15.124], [8.287, 12.024, -15.096], [4.116, 4.104, -15.105], [6.19, 2.158, -15.013], [2.044, 2.151, -15.014], [6.191, 8.007, -13.603], [2.052, 8.135, -13.297], [8.294, 9.977, -13.25], [8.266, 6.163, -13.267], [4.129, 6.16, -13.263], [4.132, 9.993, -13.232], [2.033, 4.181, -13.098], [6.198, 4.19, -13.069], [8.263, 2.184, -13.024], [2.044, 11.944, -12.959], [6.152, 11.969, -12.966], [4.105, 2.181, -12.942], [6.257, 9.645, -11.968], [2.046, 6.326, -11.8], [6.197, 6.394, -11.815], [8.269, 4.399, -11.642], [1.972, 2.201, -11.644], [4.125, 4.389, -11.639], [8.227, 11.853, -11.61], [4.087, 11.771, -11.62], [6.242, 2.227, -11.626], [1.903, 9.595, -11.116], [0.071, 10.725, -9.401], [3.909, 10.472, -9.36], [8.286, 4.498, -9.193], [4.134, 4.497, -9.192], [6.227, 9.18, -9.283], [2.055, 2.949, -9.072], [6.207, 2.942, -9.028], [2.091, 7.521, -7.503], [4.104, 11.749, -7.256], [0.126, 6.069, -7.239], [4.042, 6.066, -7.234], [0.04, 11.782, -7.224], [6.243, 7.313, -7.375], [6.216, 1.202, -7.169], [2.081, 1.283, -7.152], [8.311, 10.455, -5.194], [8.311, 4.554, -5.194], [4.156, 10.455, -5.194], [4.156, 4.554, -5.194], [6.233, 8.852, -5.194], [6.233, 2.951, -5.194], [2.078, 8.852, -5.194], [2.078, 2.951, -5.194], [8.311, 0.0, -3.117], [6.233, 7.249, -3.117], [8.311, 5.901, -3.117], [6.233, 1.348, -3.117], [4.156, 0.0, -3.117], [2.078, 7.249, -3.117], [4.156, 5.901, -3.117], [2.078, 1.348, -3.117], [8.311, 10.455, -1.039], [8.311, 4.554, -1.039], [4.156, 10.455, -1.039], [4.156, 4.554, -1.039], [6.233, 8.852, -1.039], [6.233, 2.951, -1.039], [2.078, 8.852, -1.039], [2.078, 2.951, -1.039], [8.311, 0.0, 1.039], [6.233, 7.249, 1.039], [8.311, 5.901, 1.039], [6.233, 1.348, 1.039], [4.156, 0.0, 1.039], [2.078, 7.249, 1.039], [4.156, 5.901, 1.039], [2.078, 1.348, 1.039], [8.311, 10.455, 3.117], [8.311, 4.554, 3.117], [4.156, 10.455, 3.117], [4.156, 4.554, 3.117], [6.233, 8.852, 3.117], [6.233, 2.951, 3.117], [2.078, 8.852, 3.117], [2.078, 2.951, 3.117], [8.311, 0.0, 5.194], [6.233, 7.249, 5.194], [8.311, 5.901, 5.194], [6.233, 1.348, 5.194], [4.156, 0.0, 5.194], [2.078, 7.249, 5.194], [4.156, 5.901, 5.194], [2.078, 1.348, 5.194], [-0.002, 4.435, 7.202], [4.154, 4.433, 7.2], [4.154, 10.55, 7.325], [-0.002, 10.538, 7.323], [2.082, 8.939, 7.211], [6.226, 8.94, 7.21], [6.231, 2.851, 7.348], [2.076, 2.85, 7.349], [-0.004, 5.852, 9.182], [2.084, 7.113, 9.091], [6.22, 7.113, 9.09], [4.152, 5.813, 9.205], [4.151, 11.876, 9.46], [-0.002, 11.868, 9.453], [6.233, 1.435, 9.604], [2.072, 1.436, 9.605], [2.073, 8.636, 11.123], [6.229, 8.635, 11.124], [4.151, 10.194, 11.251], [-0.004, 10.194, 11.256], [-0.003, 4.868, 11.428], [4.151, 4.774, 11.429], [6.267, 3.14, 11.734], [2.036, 3.138, 11.742], [4.148, 10.102, 13.684], [6.286, 12.031, 13.648], [8.306, 10.098, 13.695], [2.013, 12.026, 13.65], [4.152, 5.825, 13.706], [8.303, 5.805, 13.759], [6.23, 7.916, 13.707], [2.069, 7.914, 13.706], [8.303, 2.359, 13.835], [4.147, 2.448, 13.878], [4.148, 8.014, 15.065], [8.306, 8.015, 15.075], [4.149, 0.272, 15.088], [2.076, 2.202, 15.165], [6.223, 10.017, 15.1], [2.075, 10.014, 15.106], [6.219, 2.206, 15.164], [2.088, 5.994, 15.178], [6.212, 5.994, 15.178], [8.304, 12.035, 15.18], [4.148, 4.174, 15.438], [8.307, 4.12, 15.441], [2.082, 12.01, 17.066], [6.216, 12.003, 17.068], [2.068, 8.049, 17.077], [6.23, 8.049, 17.072], [4.152, 10.019, 17.13], [8.302, 10.007, 17.142], [2.07, 4.159, 17.171], [6.229, 4.161, 17.171], [-0.001, 6.148, 17.221], [4.142, 6.19, 17.261], [4.153, 2.129, 17.233], [-0.01, 2.131, 17.245], [2.07, 6.112, 19.078], [2.073, 2.143, 19.043], [2.071, 10.036, 18.978], [6.227, 6.115, 19.062], [6.226, 2.148, 19.046], [6.227, 10.03, 18.986], [-0.007, 8.076, 19.047], [-0.006, 4.13, 19.059], [-0.006, 11.977, 19.022], [4.15, 8.091, 19.05], [4.149, 4.133, 19.049], [4.149, 11.979, 19.029], [8.281, 6.106, 20.96], [8.314, 2.129, 20.944], [8.308, 10.049, 20.93], [4.173, 6.104, 20.957], [4.14, 2.139, 20.941], [4.147, 10.048, 20.934], [2.068, 8.108, 20.933], [2.069, 4.103, 20.944], [2.069, 11.978, 20.938], [6.232, 8.094, 20.948], [6.23, 4.111, 20.944], [6.229, 11.972, 20.927], [2.07, 6.109, 22.777], [2.075, 2.134, 22.855], [2.072, 10.066, 22.85], [6.228, 6.096, 22.88], [6.226, 2.108, 22.807], [6.227, 10.071, 22.849], [-0.007, 8.118, 22.834], [-0.012, 4.093, 22.821], [-0.006, 11.983, 22.86], [4.154, 8.112, 22.831], [4.155, 4.089, 22.824], [4.149, 11.988, 22.848]]}}, {"contact_face": "(100)", "contact_strains_percent": [6.6, 0.1], "area_angstrom2": 98.1, "formula": "Al29As53Hf20In24Rh66", "electron_barrier_eV": 0.32, "hole_barrier_eV": 1.04, "interface_energy_J_per_m2": 0.35, "rough_electron_barriers_at_the_semiconductors_upper_and_lower_faces_from_the_field_in_its_middle_eV": [0.38, 0.26], "k_mesh": [4, 2, 1], "largest_force_eV_per_angstrom": 0.064, "relaxation_settled": true, "thickest_mixed_layer_angstrom": 0.5, "contact_atoms": 86, "contact_atoms_over_3.6_angstrom_from_the_semiconductors": 42, "structure_from_the_learned_potential": {"lattice_angstrom": [[0.0, 5.901, 0.0], [-16.622, 0.0, 0.0], [5.382, 0.002, 40.041]], "species": ["Rh", "Rh", "Hf", "Hf", "Hf", "Hf", "Hf", "Rh", "Rh", "Hf", "Rh", "Rh", "Rh", "Rh", "Rh", "Rh", "Rh", "Rh", "Rh", "Rh", "Rh", "Rh", "Rh", "Rh", "As", "Al", "Al", "Al", "As", "Al", "As", "As", "As", "Hf", "As", "As", "As", "As", "In", "In", "In", "In", "Al", "Al", "Al", "Al", "As", "As", "As", "As", "As", "As", "As", "As", "In", "In", "In", "In", "Al", "As", "Al", "As", "Al", "As", "Al", "As", "As", "As", "As", "As", "In", "In", "In", "In", "Al", "As", "Al", "As", "Al", "As", "Al", "As", "As", "As", "As", "As", "In", "In", "In", "In", "Al", "As", "Al", "As", "Al", "As", "Al", "As", "As", "As", "As", "As", "In", "In", "In", "In", "Al", "As", "Al", "Al", "As", "Al", "As", "As", "In", "As", "In", "As", "In", "As", "As", "In", "Hf", "Al", "Al", "Al", "As", "Al", "Al", "As", "As", "As", "Rh", "Rh", "Rh", "Rh", "Rh", "Rh", "Rh", "Rh", "Rh", "Rh", "Rh", "Rh", "Rh", "Rh", "Rh", "Rh", "Hf", "Rh", "Hf", "Hf", "Rh", "Hf", "Hf", "Hf", "Rh", "Rh", "Rh", "Rh", "Rh", "Rh", "Rh", "Rh", "Rh", "Rh", "Rh", "Rh", "Hf", "Hf", "Hf", "Hf", "Hf", "Hf", "Rh", "Rh", "Rh", "Rh", "Rh", "Rh", "Rh", "Rh", "Rh", "Rh", "Rh", "Rh", "Rh", "Rh", "Rh", "Rh", "Rh", "Rh"], "cartesian_positions_angstrom": [[-6.269, 2.018, -15.293], [-3.488, 4.982, -15.32], [-3.494, 2.022, -15.288], [-6.27, 4.972, -15.282], [-14.585, 2.03, -15.207], [-9.013, 2.015, -15.216], [-11.808, 4.954, -15.188], [-0.729, 2.015, -15.184], [-11.791, 2.011, -15.152], [-0.739, 4.962, -15.192], [-9.023, 4.968, -15.16], [-14.59, 4.952, -15.112], [-4.866, 3.536, -13.454], [-4.863, 0.501, -13.444], [-2.199, 3.541, -13.296], [-2.203, 0.501, -13.278], [-7.591, 3.434, -13.26], [-7.57, 0.585, -13.251], [-10.364, 3.467, -13.138], [-13.184, 0.527, -13.12], [-10.361, 0.545, -13.122], [-16.019, 0.556, -13.106], [-13.192, 3.452, -13.073], [-16.012, 3.441, -13.052], [-5.935, 2.019, -11.968], [-3.744, 4.986, -11.823], [-8.781, 4.977, -11.78], [-0.893, 4.982, -11.808], [-1.106, 2.016, -11.835], [-11.708, 4.962, -11.763], [-8.871, 1.985, -11.763], [-11.733, 1.986, -11.716], [-14.63, 1.962, -11.672], [-14.608, 4.976, -11.407], [-4.078, 4.501, -9.393], [-16.587, 4.713, -9.374], [-12.512, 4.668, -9.356], [-8.352, 4.564, -9.351], [-6.235, 2.948, -9.449], [-10.393, 2.862, -9.363], [-1.967, 2.886, -9.37], [-14.542, 2.898, -9.144], [-4.17, 5.857, -7.305], [-8.287, 5.884, -7.277], [-12.426, 5.899, -7.236], [-0.052, 5.904, -7.227], [-6.224, 1.343, -7.343], [-2.094, 1.327, -7.284], [-10.378, 1.32, -7.27], [-14.55, 1.266, -7.19], [-12.467, 4.554, -5.194], [-8.311, 4.554, -5.194], [-4.156, 4.554, -5.194], [0.0, 4.554, -5.194], [-14.545, 2.951, -5.194], [-10.389, 2.951, -5.194], [-6.233, 2.951, -5.194], [-2.078, 2.951, -5.194], [-12.467, 0.0, -3.117], [-14.545, 1.348, -3.117], [-8.311, 0.0, -3.117], [-10.389, 1.348, -3.117], [-4.156, 0.0, -3.117], [-6.233, 1.348, -3.117], [0.0, 0.0, -3.117], [-2.078, 1.348, -3.117], [-12.467, 4.554, -1.039], [-8.311, 4.554, -1.039], [-4.156, 4.554, -1.039], [0.0, 4.554, -1.039], [-14.545, 2.951, -1.039], [-10.389, 2.951, -1.039], [-6.233, 2.951, -1.039], [-2.078, 2.951, -1.039], [-12.467, 0.0, 1.039], [-14.545, 1.348, 1.039], [-8.311, 0.0, 1.039], [-10.389, 1.348, 1.039], [-4.156, 0.0, 1.039], [-6.233, 1.348, 1.039], [0.0, 0.0, 1.039], [-2.078, 1.348, 1.039], [-12.467, 4.554, 3.117], [-8.311, 4.554, 3.117], [-4.156, 4.554, 3.117], [0.0, 4.554, 3.117], [-14.545, 2.951, 3.117], [-10.389, 2.951, 3.117], [-6.233, 2.951, 3.117], [-2.078, 2.951, 3.117], [-12.467, 0.0, 5.194], [-14.545, 1.348, 5.194], [-8.311, 0.0, 5.194], [-10.389, 1.348, 5.194], [-4.156, 0.0, 5.194], [-6.233, 1.348, 5.194], [0.0, 0.0, 5.194], [-2.078, 1.348, 5.194], [-8.311, 4.526, 7.256], [-4.138, 4.554, 7.287], [-12.498, 4.568, 7.285], [-16.613, 4.553, 7.3], [-6.215, 2.975, 7.224], [-10.426, 2.982, 7.232], [-2.064, 2.952, 7.265], [-14.545, 2.927, 7.29], [-8.355, 5.907, 9.28], [-6.233, 1.275, 9.257], [-0.013, 5.925, 9.359], [-12.463, 5.91, 9.364], [-10.396, 1.342, 9.277], [-4.142, 5.848, 9.381], [-2.107, 1.325, 9.369], [-14.552, 1.358, 9.428], [-6.364, 2.808, 11.3], [-12.29, 4.503, 11.37], [-14.525, 3.098, 11.414], [-8.253, 4.744, 11.449], [-1.96, 2.901, 11.435], [-0.039, 4.69, 11.48], [-4.212, 4.485, 11.475], [-10.263, 2.723, 11.477], [-6.361, 4.989, 13.562], [-12.123, 4.977, 13.81], [-9.238, 4.947, 13.834], [-3.538, 4.974, 13.87], [-11.964, 1.975, 13.867], [-0.728, 5.003, 13.889], [-9.197, 1.992, 13.859], [-6.274, 2.014, 13.895], [-14.762, 2.012, 13.903], [-1.099, 2.018, 13.92], [-7.788, 3.5, 15.247], [-7.799, 0.529, 15.25], [-10.609, 0.504, 15.258], [-10.62, 3.496, 15.279], [-4.984, 0.52, 15.302], [-13.41, 0.523, 15.301], [-16.096, 3.466, 15.308], [-16.088, 0.578, 15.311], [-13.394, 3.487, 15.309], [-5.0, 3.533, 15.313], [-2.26, 0.523, 15.332], [-2.256, 3.524, 15.346], [-11.966, 2.001, 17.232], [-14.746, 4.963, 17.238], [-9.159, 4.96, 17.24], [-6.42, 2.013, 17.247], [-6.405, 4.968, 17.262], [-0.872, 2.015, 17.262], [-0.914, 4.973, 17.282], [-9.201, 2.016, 17.283], [-3.675, 4.974, 17.299], [-11.945, 4.961, 17.294], [-3.649, 2.025, 17.311], [-14.73, 2.024, 17.357], [-16.121, 0.535, 19.159], [-13.334, 3.5, 19.152], [-5.055, 0.555, 19.166], [-2.272, 3.487, 19.155], [-10.567, 0.544, 19.137], [-7.806, 3.483, 19.154], [-2.272, 0.556, 19.157], [-16.123, 3.502, 19.161], [-7.806, 0.545, 19.152], [-5.056, 3.482, 19.168], [-13.335, 0.528, 19.152], [-10.566, 3.48, 19.138], [-0.897, 4.973, 21.034], [-14.722, 2.019, 21.026], [-6.438, 4.97, 21.071], [-3.677, 2.019, 21.057], [-11.937, 4.97, 21.047], [-9.186, 2.012, 21.068], [-0.893, 2.021, 21.04], [-14.716, 4.968, 21.042], [-6.436, 2.014, 21.082], [-3.678, 4.968, 21.048], [-11.934, 2.013, 21.045], [-9.183, 4.962, 21.064], [-16.122, 0.553, 22.889], [-13.322, 3.489, 22.914], [-5.048, 0.53, 22.975], [-2.287, 3.499, 22.916], [-10.569, 0.539, 22.98], [-7.811, 3.494, 22.998], [-2.287, 0.54, 22.918], [-16.122, 3.492, 22.892], [-7.811, 0.531, 23.006], [-5.047, 3.501, 22.974], [-13.321, 0.551, 22.914], [-10.57, 3.49, 22.973]]}, "structure_relaxed_in_r2scan": {"lattice_angstrom": [[0.0, 5.901, 0.0], [-16.622, 0.0, 0.0], [5.383, 0.0, 39.989]], "species": ["Rh", "Rh", "Hf", "Hf", "Hf", "Hf", "Hf", "Rh", "Rh", "Hf", "Rh", "Rh", "Rh", "Rh", "Rh", "Rh", "Rh", "Rh", "Rh", "Rh", "Rh", "Rh", "Rh", "Rh", "As", "Al", "Al", "Al", "As", "Al", "As", "As", "As", "Hf", "As", "As", "As", "As", "In", "In", "In", "In", "Al", "Al", "Al", "Al", "As", "As", "As", "As", "As", "As", "As", "As", "In", "In", "In", "In", "Al", "As", "Al", "As", "Al", "As", "Al", "As", "As", "As", "As", "As", "In", "In", "In", "In", "Al", "As", "Al", "As", "Al", "As", "Al", "As", "As", "As", "As", "As", "In", "In", "In", "In", "Al", "As", "Al", "As", "Al", "As", "Al", "As", "As", "As", "As", "As", "In", "In", "In", "In", "Al", "As", "Al", "Al", "As", "Al", "As", "As", "In", "As", "In", "As", "In", "As", "As", "In", "Hf", "Al", "Al", "Al", "As", "Al", "Al", "As", "As", "As", "Rh", "Rh", "Rh", "Rh", "Rh", "Rh", "Rh", "Rh", "Rh", "Rh", "Rh", "Rh", "Rh", "Rh", "Rh", "Rh", "Hf", "Rh", "Hf", "Hf", "Rh", "Hf", "Hf", "Hf", "Rh", "Rh", "Rh", "Rh", "Rh", "Rh", "Rh", "Rh", "Rh", "Rh", "Rh", "Rh", "Hf", "Hf", "Hf", "Hf", "Hf", "Hf", "Rh", "Rh", "Rh", "Rh", "Rh", "Rh", "Rh", "Rh", "Rh", "Rh", "Rh", "Rh", "Rh", "Rh", "Rh", "Rh", "Rh", "Rh"], "cartesian_positions_angstrom": [[-6.266, 2.017, -15.287], [-3.485, 4.988, -15.285], [-3.503, 2.016, -15.275], [-6.26, 4.972, -15.238], [-14.59, 2.018, -15.21], [-9.009, 2.009, -15.202], [-11.808, 4.958, -15.172], [-0.738, 2.019, -15.164], [-11.797, 2.009, -15.13], [-0.728, 4.975, -15.181], [-9.02, 4.963, -15.134], [-14.588, 4.959, -15.089], [-4.874, 3.524, -13.455], [-4.87, 0.518, -13.436], [-2.191, 3.536, -13.318], [-2.19, 0.523, -13.293], [-7.599, 3.427, -13.262], [-7.576, 0.584, -13.267], [-10.381, 3.452, -13.163], [-13.187, 0.554, -13.114], [-10.378, 0.572, -13.142], [-16.033, 0.589, -13.082], [-13.179, 3.441, -13.091], [-16.042, 3.434, -13.072], [-5.946, 2.022, -11.941], [-3.752, 4.985, -11.85], [-8.803, 4.979, -11.828], [-0.906, 4.987, -11.828], [-1.133, 2.028, -11.796], [-11.7, 4.971, -11.784], [-8.847, 1.973, -11.742], [-11.736, 1.993, -11.68], [-14.632, 2.004, -11.666], [-14.617, 4.957, -11.45], [-4.059, 4.492, -9.393], [-16.581, 4.682, -9.372], [-12.506, 4.652, -9.356], [-8.343, 4.586, -9.372], [-6.229, 2.953, -9.449], [-10.373, 2.874, -9.367], [-1.957, 2.878, -9.344], [-14.529, 2.911, -9.119], [-4.164, 5.852, -7.326], [-8.291, 5.891, -7.3], [-12.425, 5.899, -7.257], [-0.039, 5.901, -7.248], [-6.22, 1.349, -7.33], [-2.09, 1.318, -7.261], [-10.376, 1.329, -7.261], [-14.545, 1.27, -7.177], [-12.467, 4.554, -5.194], [-8.311, 4.554, -5.194], [-4.156, 4.554, -5.194], [0.0, 4.554, -5.194], [-14.545, 2.951, -5.194], [-10.389, 2.951, -5.194], [-6.233, 2.951, -5.194], [-2.078, 2.951, -5.194], [-12.467, 0.0, -3.117], [-14.545, 1.348, -3.117], [-8.311, 0.0, -3.117], [-10.389, 1.348, -3.117], [-4.156, 0.0, -3.117], [-6.233, 1.348, -3.117], [0.0, 0.0, -3.117], [-2.078, 1.348, -3.117], [-12.467, 4.554, -1.039], [-8.311, 4.554, -1.039], [-4.156, 4.554, -1.039], [0.0, 4.554, -1.039], [-14.545, 2.951, -1.039], [-10.389, 2.951, -1.039], [-6.233, 2.951, -1.039], [-2.078, 2.951, -1.039], [-12.467, 0.0, 1.039], [-14.545, 1.348, 1.039], [-8.311, 0.0, 1.039], [-10.389, 1.348, 1.039], [-4.156, 0.0, 1.039], [-6.233, 1.348, 1.039], [0.0, 0.0, 1.039], [-2.078, 1.348, 1.039], [-12.467, 4.554, 3.117], [-8.311, 4.554, 3.117], [-4.156, 4.554, 3.117], [0.0, 4.554, 3.117], [-14.545, 2.951, 3.117], [-10.389, 2.951, 3.117], [-6.233, 2.951, 3.117], [-2.078, 2.951, 3.117], [-12.467, 0.0, 5.194], [-14.545, 1.348, 5.194], [-8.311, 0.0, 5.194], [-10.389, 1.348, 5.194], [-4.156, 0.0, 5.194], [-6.233, 1.348, 5.194], [0.0, 0.0, 5.194], [-2.078, 1.348, 5.194], [-8.31, 4.529, 7.248], [-4.14, 4.56, 7.279], [-12.498, 4.576, 7.284], [-16.611, 4.555, 7.291], [-6.212, 2.974, 7.24], [-10.425, 2.983, 7.244], [-2.066, 2.952, 7.286], [-14.54, 2.924, 7.312], [-8.349, 5.908, 9.292], [-6.23, 1.282, 9.252], [-0.009, 5.917, 9.377], [-12.455, 5.905, 9.396], [-10.396, 1.345, 9.261], [-4.145, 5.844, 9.403], [-2.102, 1.321, 9.362], [-14.547, 1.356, 9.436], [-6.343, 2.847, 11.272], [-12.274, 4.49, 11.393], [-14.515, 3.091, 11.446], [-8.24, 4.777, 11.464], [-1.95, 2.901, 11.43], [-0.029, 4.683, 11.492], [-4.187, 4.475, 11.48], [-10.184, 2.723, 11.47], [-6.365, 4.967, 13.558], [-12.11, 4.972, 13.849], [-9.234, 4.953, 13.925], [-3.554, 4.972, 13.941], [-11.958, 1.96, 13.841], [-0.742, 5.002, 13.918], [-9.203, 1.995, 13.86], [-6.259, 2.024, 13.873], [-14.764, 2.029, 13.931], [-1.148, 2.02, 13.889], [-7.776, 3.475, 15.262], [-7.775, 0.555, 15.248], [-10.611, 0.521, 15.292], [-10.621, 3.478, 15.302], [-5.015, 0.533, 15.324], [-13.389, 0.547, 15.327], [-16.124, 3.458, 15.323], [-16.117, 0.608, 15.317], [-13.376, 3.47, 15.339], [-5.017, 3.509, 15.351], [-2.268, 0.535, 15.361], [-2.266, 3.514, 15.382], [-11.976, 2.003, 17.219], [-14.761, 4.961, 17.207], [-9.174, 4.965, 17.207], [-6.421, 2.011, 17.27], [-6.406, 4.973, 17.25], [-0.875, 2.018, 17.256], [-0.914, 4.979, 17.283], [-9.186, 2.011, 17.298], [-3.667, 4.985, 17.268], [-11.953, 4.964, 17.304], [-3.661, 2.017, 17.328], [-14.743, 2.014, 17.363], [-16.119, 0.524, 19.152], [-13.344, 3.502, 19.132], [-5.054, 0.526, 19.168], [-2.275, 3.493, 19.152], [-10.575, 0.546, 19.125], [-7.811, 3.503, 19.148], [-2.271, 0.554, 19.156], [-16.122, 3.512, 19.15], [-7.812, 0.524, 19.148], [-5.057, 3.508, 19.159], [-13.345, 0.524, 19.136], [-10.573, 3.478, 19.121], [-0.9, 4.968, 21.023], [-14.72, 2.021, 21.01], [-6.443, 4.963, 21.064], [-3.681, 2.021, 21.041], [-11.934, 4.962, 21.03], [-9.186, 2.015, 21.047], [-0.893, 2.023, 21.02], [-14.716, 4.965, 21.03], [-6.439, 2.013, 21.06], [-3.682, 4.966, 21.042], [-11.944, 2.015, 21.033], [-9.188, 4.964, 21.043], [-16.125, 0.544, 22.859], [-13.324, 3.498, 22.898], [-5.05, 0.531, 22.957], [-2.29, 3.499, 22.899], [-10.566, 0.538, 22.949], [-7.818, 3.49, 22.977], [-2.29, 0.535, 22.896], [-16.125, 3.499, 22.868], [-7.819, 0.533, 22.979], [-5.049, 3.491, 22.958], [-13.322, 0.539, 22.89], [-10.567, 3.494, 22.951]]}}, {"contact_face": "(210)", "contact_strains_percent": [0.5, -5.1], "area_angstrom2": 98.1, "formula": "Al28As51Hf21In24Rh64", "electron_barrier_eV": 0.53, "hole_barrier_eV": 0.83, "interface_energy_J_per_m2": 0.65, "rough_electron_barriers_at_the_semiconductors_upper_and_lower_faces_from_the_field_in_its_middle_eV": [0.43, 0.62], "k_mesh": [4, 2, 1], "largest_force_eV_per_angstrom": 0.106, "relaxation_settled": true, "thickest_mixed_layer_angstrom": 1.9, "contact_atoms": 85, "contact_atoms_over_3.6_angstrom_from_the_semiconductors": 42, "structure_from_the_learned_potential": {"lattice_angstrom": [[8.311, 0.0, 0.0], [0.0, 11.803, 0.0], [-2.634, 4.492, 38.092]], "species": ["Rh", "Rh", "Rh", "Rh", "Rh", "Rh", "Hf", "Hf", "Hf", "Rh", "Rh", "Rh", "Rh", "Rh", "As", "Rh", "Rh", "Rh", "Al", "Hf", "Hf", "Hf", "Al", "Al", "Rh", "Rh", "Rh", "Rh", "Rh", "Al", "As", "As", "In", "In", "As", "As", "As", "As", "In", "In", "As", "Al", "As", "Al", "Al", "Al", "As", "As", "As", "As", "As", "As", "In", "In", "In", "In", "Al", "As", "Al", "As", "Al", "As", "Al", "As", "As", "As", "As", "As", "In", "In", "In", "In", "Al", "As", "Al", "As", "Al", "As", "Al", "As", "As", "As", "As", "As", "In", "In", "In", "In", "Al", "As", "Al", "As", "Al", "As", "Al", "As", "As", "As", "As", "As", "In", "In", "In", "In", "Al", "Al", "As", "Al", "Al", "As", "As", "As", "As", "As", "As", "As", "In", "In", "In", "In", "As", "As", "Al", "Al", "As", "Al", "Al", "As", "Rh", "Rh", "Rh", "Rh", "Rh", "Rh", "Rh", "Rh", "Rh", "Hf", "Hf", "Hf", "Rh", "Rh", "Rh", "Rh", "Rh", "Rh", "Hf", "Hf", "Hf", "Rh", "Rh", "Rh", "Rh", "Rh", "Rh", "Rh", "Rh", "Rh", "Hf", "Hf", "Hf", "Rh", "Rh", "Rh", "Rh", "Rh", "Rh", "Rh", "Rh", "Rh", "Hf", "Hf", "Hf", "Rh", "Rh", "Rh", "Rh", "Rh", "Rh", "Rh", "Rh", "Rh", "Hf", "Hf", "Hf", "Rh", "Rh", "Rh"], "cartesian_positions_angstrom": [[1.574, 4.83, -14.941], [5.734, 10.732, -14.96], [5.736, 2.885, -14.97], [5.714, 6.738, -14.924], [1.518, 0.89, -14.898], [1.529, 8.764, -14.884], [4.075, 8.786, -14.206], [4.053, 4.796, -14.217], [4.051, 0.879, -14.208], [8.252, 6.729, -13.987], [8.262, 2.936, -13.99], [8.161, 10.717, -13.885], [2.57, 6.847, -13.198], [2.449, 10.744, -13.153], [6.703, 4.826, -13.207], [2.605, 2.777, -13.019], [6.474, 1.031, -13.049], [6.457, 8.574, -12.897], [5.428, 10.689, -12.425], [0.737, 0.969, -12.375], [0.739, 8.718, -12.319], [1.087, 4.798, -12.285], [5.003, 6.743, -12.089], [5.016, 2.912, -12.08], [3.571, 4.894, -11.35], [7.435, 6.398, -11.346], [4.035, 0.679, -11.332], [7.41, 3.1, -11.322], [3.776, 8.914, -11.321], [2.277, 10.921, -10.754], [2.374, 6.909, -10.757], [6.442, 0.906, -10.632], [6.415, 8.552, -10.034], [2.306, 2.528, -10.003], [8.319, 4.812, -9.601], [0.143, 10.549, -9.506], [4.486, 10.663, -9.447], [3.994, 4.392, -9.015], [6.241, 3.206, -8.907], [2.23, 8.914, -8.89], [6.216, 7.414, -7.47], [8.171, 5.886, -7.302], [2.068, 1.442, -7.43], [0.104, 11.778, -7.288], [4.121, 11.864, -7.226], [4.206, 5.963, -7.199], [6.296, 1.261, -7.189], [2.037, 7.113, -7.116], [8.311, 10.455, -5.194], [8.311, 4.554, -5.194], [4.156, 10.455, -5.194], [4.156, 4.554, -5.194], [6.233, 8.852, -5.194], [6.233, 2.951, -5.194], [2.078, 8.852, -5.194], [2.078, 2.951, -5.194], [8.311, 0.0, -3.117], [6.233, 7.249, -3.117], [8.311, 5.901, -3.117], [6.233, 1.348, -3.117], [4.156, 0.0, -3.117], [2.078, 7.249, -3.117], [4.156, 5.901, -3.117], [2.078, 1.348, -3.117], [8.311, 10.455, -1.039], [8.311, 4.554, -1.039], [4.156, 10.455, -1.039], [4.156, 4.554, -1.039], [6.233, 8.852, -1.039], [6.233, 2.951, -1.039], [2.078, 8.852, -1.039], [2.078, 2.951, -1.039], [8.311, 0.0, 1.039], [6.233, 7.249, 1.039], [8.311, 5.901, 1.039], [6.233, 1.348, 1.039], [4.156, 0.0, 1.039], [2.078, 7.249, 1.039], [4.156, 5.901, 1.039], [2.078, 1.348, 1.039], [8.311, 10.455, 3.117], [8.311, 4.554, 3.117], [4.156, 10.455, 3.117], [4.156, 4.554, 3.117], [6.233, 8.852, 3.117], [6.233, 2.951, 3.117], [2.078, 8.852, 3.117], [2.078, 2.951, 3.117], [8.311, 0.0, 5.194], [6.233, 7.249, 5.194], [8.311, 5.901, 5.194], [6.233, 1.348, 5.194], [4.156, 0.0, 5.194], [2.078, 7.249, 5.194], [4.156, 5.901, 5.194], [2.078, 1.348, 5.194], [0.021, 10.401, 7.174], [4.245, 4.479, 7.184], [8.246, 4.537, 7.285], [4.11, 10.464, 7.315], [2.075, 3.037, 7.262], [6.207, 8.887, 7.303], [2.086, 8.822, 7.272], [6.256, 2.827, 7.328], [4.3, 5.815, 9.2], [0.146, 11.724, 9.195], [2.153, 7.022, 9.2], [8.249, 5.922, 9.316], [4.019, 11.84, 9.371], [6.258, 1.11, 9.358], [2.027, 1.517, 9.433], [6.231, 7.343, 9.486], [0.779, 10.241, 11.018], [4.404, 4.479, 11.24], [7.967, 4.753, 11.522], [3.233, 10.705, 11.531], [2.369, 8.07, 11.522], [6.344, 2.516, 11.541], [1.972, 1.714, 12.125], [6.098, 7.559, 12.188], [2.248, 5.007, 12.396], [6.207, 11.067, 12.672], [0.387, 11.212, 13.243], [0.004, 3.369, 13.569], [0.274, 7.488, 13.6], [4.687, 5.321, 13.615], [4.213, 9.312, 13.675], [4.578, 1.566, 13.772], [7.215, 5.531, 13.809], [7.104, 1.294, 13.861], [2.813, 11.474, 13.928], [2.754, 7.161, 13.955], [7.086, 9.347, 14.118], [2.691, 3.386, 14.144], [5.328, 7.35, 14.892], [5.32, 11.278, 14.968], [5.444, 3.433, 14.978], [1.181, 1.408, 15.274], [1.324, 9.372, 15.272], [1.23, 5.364, 15.325], [7.862, 11.266, 15.952], [7.855, 3.409, 16.025], [3.759, 5.353, 15.956], [3.735, 1.465, 16.002], [7.873, 7.362, 16.013], [3.768, 9.315, 16.036], [6.249, 5.412, 16.851], [6.26, 1.417, 16.88], [6.264, 9.318, 16.858], [2.116, 11.31, 16.89], [2.114, 7.335, 16.887], [2.101, 3.398, 16.925], [0.449, 9.316, 17.786], [0.435, 1.448, 17.819], [0.426, 5.372, 17.832], [4.631, 7.343, 17.729], [4.621, 11.288, 17.774], [4.644, 3.408, 17.749], [2.972, 9.31, 18.671], [2.98, 1.461, 18.701], [2.985, 5.373, 18.646], [7.121, 7.346, 18.69], [7.128, 11.284, 18.682], [7.112, 3.41, 18.729], [5.496, 9.317, 19.528], [5.489, 1.438, 19.581], [5.491, 5.383, 19.554], [1.326, 7.339, 19.559], [1.334, 11.287, 19.547], [1.333, 3.416, 19.577], [7.995, 9.317, 20.456], [7.994, 1.456, 20.478], [7.986, 5.373, 20.483], [3.855, 7.34, 20.412], [3.85, 11.289, 20.446], [3.863, 3.414, 20.424], [2.209, 9.311, 21.306], [2.233, 1.449, 21.33], [2.228, 5.382, 21.316], [6.354, 7.344, 21.372], [6.362, 11.296, 21.37], [6.329, 3.405, 21.41], [4.739, 9.323, 22.107], [4.71, 1.426, 22.324], [4.72, 5.39, 22.25], [0.56, 7.335, 22.233], [0.58, 11.291, 22.206], [0.551, 3.416, 22.223]]}, "structure_relaxed_in_r2scan": {"lattice_angstrom": [[8.311, 0.0, 0.0], [0.0, 11.803, 0.0], [-2.642, 4.474, 38.108]], "species": ["Rh", "Rh", "Rh", "Rh", "Rh", "Rh", "Hf", "Hf", "Hf", "Rh", "Rh", "Rh", "Rh", "Rh", "As", "Rh", "Rh", "Rh", "Al", "Hf", "Hf", "Hf", "Al", "Al", "Rh", "Rh", "Rh", "Rh", "Rh", "Al", "As", "As", "In", "In", "As", "As", "As", "As", "In", "In", "As", "Al", "As", "Al", "Al", "Al", "As", "As", "As", "As", "As", "As", "In", "In", "In", "In", "Al", "As", "Al", "As", "Al", "As", "Al", "As", "As", "As", "As", "As", "In", "In", "In", "In", "Al", "As", "Al", "As", "Al", "As", "Al", "As", "As", "As", "As", "As", "In", "In", "In", "In", "Al", "As", "Al", "As", "Al", "As", "Al", "As", "As", "As", "As", "As", "In", "In", "In", "In", "Al", "Al", "As", "Al", "Al", "As", "As", "As", "As", "As", "As", "As", "In", "In", "In", "In", "As", "As", "Al", "Al", "As", "Al", "Al", "As", "Rh", "Rh", "Rh", "Rh", "Rh", "Rh", "Rh", "Rh", "Rh", "Hf", "Hf", "Hf", "Rh", "Rh", "Rh", "Rh", "Rh", "Rh", "Hf", "Hf", "Hf", "Rh", "Rh", "Rh", "Rh", "Rh", "Rh", "Rh", "Rh", "Rh", "Hf", "Hf", "Hf", "Rh", "Rh", "Rh", "Rh", "Rh", "Rh", "Rh", "Rh", "Rh", "Hf", "Hf", "Hf", "Rh", "Rh", "Rh", "Rh", "Rh", "Rh", "Rh", "Rh", "Rh", "Hf", "Hf", "Hf", "Rh", "Rh", "Rh"], "cartesian_positions_angstrom": [[1.565, 4.831, -14.921], [5.732, 10.748, -14.959], [5.75, 2.902, -14.971], [5.722, 6.737, -14.916], [1.516, 0.896, -14.907], [1.516, 8.776, -14.885], [4.062, 8.801, -14.23], [4.054, 4.795, -14.222], [4.036, 0.894, -14.22], [8.251, 6.753, -14.006], [8.264, 2.914, -14.006], [8.149, 10.721, -13.894], [2.571, 6.861, -13.19], [2.457, 10.74, -13.156], [6.724, 4.818, -13.274], [2.581, 2.798, -13.002], [6.454, 1.065, -13.037], [6.464, 8.606, -12.967], [5.425, 10.708, -12.446], [0.745, 0.935, -12.387], [0.73, 8.712, -12.312], [1.077, 4.818, -12.251], [5.004, 6.783, -12.127], [4.979, 2.907, -12.044], [3.612, 4.92, -11.389], [7.388, 6.467, -11.411], [4.008, 0.671, -11.334], [7.402, 3.089, -11.38], [3.812, 8.934, -11.328], [2.262, 10.896, -10.756], [2.359, 6.912, -10.77], [6.478, 0.904, -10.607], [6.397, 8.506, -10.007], [2.324, 2.524, -10.019], [8.254, 4.856, -9.636], [0.187, 10.427, -9.433], [4.487, 10.67, -9.455], [3.994, 4.396, -9.042], [6.245, 3.21, -8.932], [2.33, 8.892, -8.872], [6.197, 7.408, -7.431], [8.155, 5.881, -7.324], [2.057, 1.453, -7.422], [0.106, 11.764, -7.29], [4.108, 11.872, -7.24], [4.196, 5.949, -7.216], [6.298, 1.26, -7.198], [2.031, 7.101, -7.098], [8.311, 10.455, -5.194], [8.311, 4.554, -5.194], [4.156, 10.455, -5.194], [4.156, 4.554, -5.194], [6.233, 8.852, -5.194], [6.233, 2.951, -5.194], [2.078, 8.852, -5.194], [2.078, 2.951, -5.194], [8.311, 0.0, -3.117], [6.233, 7.249, -3.117], [8.311, 5.901, -3.117], [6.233, 1.348, -3.117], [4.156, 0.0, -3.117], [2.078, 7.249, -3.117], [4.156, 5.901, -3.117], [2.078, 1.348, -3.117], [8.311, 10.455, -1.039], [8.311, 4.554, -1.039], [4.156, 10.455, -1.039], [4.156, 4.554, -1.039], [6.233, 8.852, -1.039], [6.233, 2.951, -1.039], [2.078, 8.852, -1.039], [2.078, 2.951, -1.039], [8.311, 0.0, 1.039], [6.233, 7.249, 1.039], [8.311, 5.901, 1.039], [6.233, 1.348, 1.039], [4.156, 0.0, 1.039], [2.078, 7.249, 1.039], [4.156, 5.901, 1.039], [2.078, 1.348, 1.039], [8.311, 10.455, 3.117], [8.311, 4.554, 3.117], [4.156, 10.455, 3.117], [4.156, 4.554, 3.117], [6.233, 8.852, 3.117], [6.233, 2.951, 3.117], [2.078, 8.852, 3.117], [2.078, 2.951, 3.117], [8.311, 0.0, 5.194], [6.233, 7.249, 5.194], [8.311, 5.901, 5.194], [6.233, 1.348, 5.194], [4.156, 0.0, 5.194], [2.078, 7.249, 5.194], [4.156, 5.901, 5.194], [2.078, 1.348, 5.194], [0.021, 10.394, 7.17], [4.242, 4.476, 7.174], [8.246, 4.555, 7.279], [4.119, 10.468, 7.292], [2.068, 3.046, 7.262], [6.209, 8.875, 7.324], [2.094, 8.82, 7.285], [6.265, 2.831, 7.335], [4.298, 5.797, 9.214], [0.152, 11.733, 9.193], [2.151, 7.02, 9.203], [8.237, 5.936, 9.336], [4.008, 11.855, 9.344], [6.259, 1.114, 9.345], [2.018, 1.533, 9.416], [6.213, 7.347, 9.507], [0.762, 10.235, 11.02], [4.368, 4.399, 11.22], [7.982, 4.751, 11.505], [3.238, 10.709, 11.449], [2.443, 8.103, 11.513], [6.411, 2.529, 11.525], [1.987, 1.727, 12.114], [6.123, 7.532, 12.226], [2.267, 5.031, 12.395], [6.19, 11.058, 12.678], [0.37, 11.222, 13.261], [0.021, 3.363, 13.571], [0.299, 7.473, 13.612], [4.69, 5.304, 13.626], [4.216, 9.309, 13.707], [4.581, 1.59, 13.856], [7.204, 5.51, 13.844], [7.07, 1.314, 13.858], [2.852, 11.503, 13.829], [2.779, 7.186, 13.942], [7.126, 9.339, 14.097], [2.733, 3.381, 14.122], [5.348, 7.359, 14.917], [5.352, 11.244, 14.986], [5.456, 3.458, 15.029], [1.187, 1.406, 15.264], [1.34, 9.387, 15.268], [1.238, 5.353, 15.318], [7.863, 11.279, 15.927], [7.853, 3.397, 16.02], [3.751, 5.363, 15.95], [3.717, 1.458, 16.038], [7.874, 7.362, 15.982], [3.761, 9.309, 16.066], [6.25, 5.413, 16.875], [6.252, 1.419, 16.904], [6.271, 9.308, 16.866], [2.119, 11.307, 16.878], [2.113, 7.337, 16.874], [2.097, 3.388, 16.911], [0.441, 9.316, 17.776], [0.429, 1.447, 17.817], [0.431, 5.37, 17.819], [4.61, 7.346, 17.736], [4.612, 11.277, 17.769], [4.625, 3.408, 17.75], [2.955, 9.313, 18.696], [2.969, 1.453, 18.718], [2.976, 5.368, 18.653], [7.122, 7.341, 18.685], [7.126, 11.283, 18.687], [7.109, 3.409, 18.736], [5.489, 9.308, 19.513], [5.485, 1.434, 19.584], [5.486, 5.381, 19.554], [1.314, 7.335, 19.552], [1.32, 11.286, 19.552], [1.326, 3.415, 19.577], [7.99, 9.309, 20.466], [7.992, 1.449, 20.488], [7.984, 5.372, 20.486], [3.843, 7.335, 20.411], [3.835, 11.284, 20.447], [3.859, 3.417, 20.426], [2.192, 9.305, 21.312], [2.224, 1.438, 21.332], [2.217, 5.387, 21.328], [6.354, 7.335, 21.366], [6.365, 11.293, 21.358], [6.332, 3.408, 21.401], [4.753, 9.317, 22.067], [4.702, 1.423, 22.302], [4.714, 5.382, 22.248], [0.548, 7.33, 22.259], [0.562, 11.281, 22.233], [0.545, 3.411, 22.218]]}}], "notes_on_the_results": {"notes": ["in 1 of its 3 cells the two crystals have mixed, so the interface isn't abrupt: the barrier there is that of the mixed layer found, and not of the contact's own crystal and face, and the interface energy includes the heat of that reaction, as far as this thin cell and short search let it go", "the search could add or remove atoms at the chemical potentials given, as if from a reservoir, and the interface energy includes what that gained; had the two crystals been their only source, with pure elements left over or the alloy's proportions shifted, the same cells would give 0.77 J/m², or less if those elements reacted in turn"]}, "run_times": ["structure search with the learned potential PET-MAD, 5 runs (88 to 192 atoms): 482 to 1,206 s each on 16 vCPUs (AMD EPYC).", "r²SCAN relaxation in our DFT code, 2 runs (191 to 192 atoms): 157 to 255 s each on 60 vCPUs (AMD EPYC, Intel Xeon).", "r²SCAN single point in our DFT code (191 atoms): 464 s on 60 vCPUs (AMD EPYC).", "r²SCAN single point in our DFT code, 2 runs (188 to 192 atoms): 176 to 331 s each on 60 vCPUs (AMD EPYC, Intel Xeon).", "r²SCAN relaxation in our DFT code (188 atoms): 422 s on 16 vCPUs (Intel Xeon)."]}